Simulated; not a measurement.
{"formula": "K2MnVCl6", "space_group": "P2_1/c", "property": "orbital make-up of the electronic states", "method": {"name": "r²SCAN+U (U = 1.7 eV on Mn and 1 eV on V), with Löwdin's projections of the states", "program": "our DFT code", "known_error": "In our tests on eleven compounds of Cr to Ni, VASP's U, which acts on other orbitals than our DFT code's, gave the d states 1 to 9 points more of the valence edge, in one made the lowest empty state another band's, and moved the d states' centre up by up to 0.4 eV and the anion's p down by up to 0.6 in the five where those were compared, while another choice of orbitals often changes a share by 10 to 60% of itself."}, "notes": ["Our DFT code projects the states on free atoms' orbitals, made orthogonal by Löwdin's method, and our own script averages over energy, so counts and shares are approximate.", "A shell's centre is the mean energy of the middle 80% of its filled states, over all its element's atoms, and its marks are the means around their 10% and 90% points. Its count includes its share of the bonds, so a formally empty shell has one too.", "Energies are from the valence-band top, and states are counted down to −12 eV, or −17 for K 3p, V 3d and Cl 3p. A shell may have gaps between its marks, so its centre is a mean and needn't be a level. Weight in a distant band can pull a mark far out, and the centre too.", "The U lowers the filled states of the shell that it acts on and raises the empty ones, so these figures depend on its size.", "The shares of the highest filled and the lowest empty state are means over any states that are degenerate with them. Those within 0.3 eV can differ, since a flatter band nearby can outweigh that state.", "The rest of the states lies in shells that aren't named, such as most elements' outer s, or in no orbital, as between the atoms. Most metals' empty p shells aren't projected on, so their neighbours' counts and shares take in part of that weight.", "The remaining notes are on the crystal's structure and ground state.", "In our tests on five chlorides and bromides, the gap in r²SCAN with a U was up to 1.5 eV too narrow.", "r²SCAN+U can choose the wrong magnetic order, or give one to a crystal that really has none."], "caution": "The crystal's structure or ground state is in some doubt; see the notes after the results.", "values": {"filled_shells": {"K 3p": {"electrons_per_atom": 6.0, "centre_eV": -13.13, "lower_mark_eV": -13.2, "upper_mark_eV": -13.1}, "Mn 3d": {"electrons_per_atom": 5.2, "centre_eV": -4.14, "lower_mark_eV": -5.4, "upper_mark_eV": -2.1}, "V 3d": {"electrons_per_atom": 3.6, "centre_eV": -0.88, "lower_mark_eV": -4.1, "upper_mark_eV": -0.1}, "Cl 3p": {"electrons_per_atom": 5.7, "centre_eV": -3.34, "lower_mark_eV": -4.9, "upper_mark_eV": -2.3}}, "shares_within_0.3_eV_of_the_valence_band_top_percent": {"V 3d": 85, "Cl 3p": 13, "the rest": 1}, "shares_within_0.3_eV_of_the_conduction_band_bottom_percent": {"V 3d": 70, "Cl 3p": 6, "the rest": 24}, "shares_of_the_highest_filled_state_percent": {"V 3d": 82, "Cl 3p": 17}, "shares_of_the_lowest_empty_state_percent": {"V 3d": 69, "Cl 3p": 3, "the rest": 27}, "other_spins_edge_below_the_valence_band_top_eV": 2.12, "other_spins_edge_above_the_conduction_band_bottom_eV": 0.43, "top_and_bottom_have_opposite_spins": false}, "structure": {"cell": {"a": 6.942, "b": 7.072, "c": 12.12, "beta": 124.9}, "sites": [["K", "4e", 0.2644, 0.0528, 0.7501], ["Mn", "2a", 0, 0, 0], ["V", "2d", 0.5, 0, 0.5], ["Cl", "4e", 0.185, 0.0061, 0.2513], ["Cl", "4e", 0.2413, 0.7063, 0.0334], ["Cl", "4e", 0.3285, 0.209, 0.0334]], "relaxed_in": "r²SCAN+U (U = 1.7 eV on Mn and 1 eV on V)", "starting_structure": "a calculated one from the Open Quantum Materials Database"}, "ground_state": {"method": "r²SCAN+U", "program": "our DFT code", "energy_above_hull_meV_per_atom": 14, "magnetic_order": "ferromagnetic", "kind_of_order_is_decided_in_this_method": false}, "notes_on_the_results": {"notes": ["The highest energy at which K 3p holds most of the states is −13.03 eV, and the next band begins 6.80 eV above that.", "The remaining notes are on the crystal's structure and ground state.", "The magnetic order is undecided, since the lowest states are too close to rank with confidence.", "The gap depends on the order: in r²SCAN+U and on the same k-points, another state, with opposed spins and no net moment, has a gap that is 0.16 eV wider."]}, "run_times": {"this_property": ["Our DFT code, r²SCAN+U single point with density of states (20 atoms, 48 k-points, 384-point k-mesh for the density of states, spin-polarised): 2.1 min on 16 vCPUs (Intel Xeon)."]}}